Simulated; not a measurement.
{"formula": "Ba2V3O9", "space_group": "P2_1", "property": "pair of antisites", "of": {"defect": "Ba and V on each other's sites", "charge": 0}, "method": {"name": "r²SCAN+U (U = 1 eV on V) supercell, relaxed in a fixed cell", "program": "dft", "known_error": "It wasn't checked against measurement; in seven tests a larger cell changed it by up to 0.34 eV, and may change it by more where the two atoms aren't neighbours or leave their sites."}, "notes": ["Only the neutral defect was calculated, though in a crystal with a gap a charged one may cost less.", "An element's sites are numbered in the order in which the structure lists them.", "The remaining notes are on the crystal's structure and ground state.", "r²SCAN+U can choose the wrong magnetic order, or give one to a crystal that really has none.", "A U can give moments to a compound with one d electron that really has none, as it does the metal SrVO₃, and VO₂, whose ions really pair."], "caution": "The crystal's structure or ground state is in some doubt; see the notes after the results.", "values": {"energy_to_exchange_two_nearby_atoms_eV": null}, "structure": {"cell": {"a": 8.344, "b": 5.884, "c": 9.366, "beta": 114.53}, "sites": [["Ba", "2a", 0.2045, 0, 0.0903], ["Ba", "2a", 0.2039, 0.5315, 0.7326], ["V", "2a", 0.0834, 0.5012, 0.3088], ["V", "2a", 0.4862, 0.5062, 0.183], ["V", "2a", 0.4771, 0.2289, 0.4909], ["O", "2a", 0.0095, 0.7384, 0.2003], ["O", "2a", 0.018, 0.2817, 0.1809], ["O", "2a", 0.0165, 0.9643, 0.5718], ["O", "2a", 0.2771, 0.5128, 0.0491], ["O", "2a", 0.3224, 0.5056, 0.425], ["O", "2a", 0.3397, 0.0113, 0.4253], ["O", "2a", 0.3788, 0.9902, 0.9074], ["O", "2a", 0.4818, 0.7605, 0.7019], ["O", "2a", 0.4738, 0.2537, 0.7018]], "relaxed_in": "r²SCAN+U (U = 1 eV on V)", "starting_structure": "a measured one from the Crystallography Open Database"}, "ground_state": {"method": "r²SCAN+U", "program": "dft", "energy_above_hull_meV_per_atom": 0, "magnetic_order": "antiferromagnetic"}, "notes_on_the_results": {"notes": ["Its energy isn't settled. Of the 33 atoms over 5.0 Å away, it moves 1 by more than the 0.5 Å that is allowed. The largest such move is O's 0.54 Å, so the supercell may be too small for it, or the crystal unstable. In a supercell of 84 atoms that repeats every 10.2 Å, the calculation gave 3.90 eV for the exchange of Ba2–V3 (4.18 Å). The cell's net moment changed by 2.00 μB. A lone swap's energy in this crystal may be very different, so nothing here counts as a value. A learned potential (PET-OMat) finds the crystal itself ready to distort, which may be its own error, so DFT started from the undistorted crystal. Other minima weren't looked for, and one may be lower.", "The remaining notes are on the crystal's structure and ground state.", "In rougher runs, whose k-points may differ, another magnetic order has nearly the lowest one's energy, and a gap in r²SCAN+U that is about 0.4 eV narrower."]}, "run_times": {"this_property": ["The learned potential PET-OMat, relaxations of a supercell with an antisite pair (84 atoms, 14 defect positions): 3.1 min on 16 vCPUs (AMD EPYC).", "r²SCAN+U relaxation in a fixed cell, 19 runs (84 atoms, 8 k-points, spin-polarised): from 2.5 min (7 steps) to 27 min (46 steps) on 16 vCPUs (AMD EPYC), summing to 4.0 h.", "r²SCAN+U single point, 19 runs (spin-polarised): from 25 s (28 atoms, 24 k-points) to 2.8 min (84 atoms, 18 k-points) on 16 vCPUs (AMD EPYC), summing to 28 min.", "Together these used 72 vCPU-hours.", "Its runs, timed or not, include those on the perfect crystal."]}}